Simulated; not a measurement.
{"formula": "As2Se3", "space_group": "R-3m", "property": "lattice thermal conductivity", "of": {"temperature_K": 300}, "method": {"name": "harmonic phonons by finite displacements in r²SCAN+rVV10", "program": "Our DFT code for the forces and phonopy 4.13 for the interpolation, with our own scripts for the force constants and sums", "known_error": "In our tests of r²SCAN, 11 of 136 crystals with a measured structure had an imaginary mode, and in 7 crystals whose lowest mode was at 20i to 73i cm⁻¹, VASP's lay within 9 cm⁻¹ of it."}, "notes": ["Wavevectors q are in the reciprocal axes of the conventional cell."], "caution": "The crystal's structure or ground state is in some doubt; see the notes after the results.", "structure": {"cell": {"a": 3.772, "c": 28.113}, "sites": [["As", "6c", 0, 0, 0.3956], ["Se", "3a", 0, 0, 0], ["Se", "6c", 0, 0, 0.2193]], "relaxed_in": "r²SCAN+rVV10", "starting_structure": "a calculated one from the Open Quantum Materials Database"}, "values": {"conductivity_W_per_m_K": null}, "ground_state": {"method": "r²SCAN+rVV10", "program": "our DFT code", "energy_above_hull_meV_per_atom": 36, "magnetic_order": "none"}, "notes_on_the_results": {"notes": ["No conductivity was calculated, since the Boltzmann equation needs every phonon to be real.", "There are imaginary modes at 2 of the 4 wavevectors that were calculated. The lowest calculated mode is 56i cm⁻¹ at q = (0, 1/2, 1). It has 92% of its kinetic energy on As, and moves the atoms mostly along c. As moves furthest. So the crystal would distort at 0 K, unless zero-point motion prevents it. Heat can make such a structure stable, which harmonic phonons can't show.", "The remaining notes are on the crystal's structure and ground state.", "The crystal lies 36 meV per atom above another structure of this formula, a measured one (COD 9011471) in space group P2_1/c.", "At its size, the gap in r²SCAN+rVV10 is typically 20 to 40% too narrow, by our tests, and can be under half the real one."]}, "run_times": {"this_property": ["Our DFT code, r²SCAN+rVV10 single point (5 atoms, 784 k-points): 21 s on 4 vCPUs (AMD EPYC).", "Our DFT code, r²SCAN+rVV10 single point, 21 runs: from 18 s (5 atoms, 784 k-points) to 47 s (10 atoms, 392 k-points) on 16 vCPUs (AMD EPYC), summing to 11 min.", "Our DFT code, r²SCAN DFPT permittivity and Born charges with their ground state (5 atoms, 432 k-points, further k-points of its own for the field's response): 84 s on 16 vCPUs (Intel Xeon).", "phonopy, phonon spectrum and thermal properties from given force constants (5 atoms): 2 s on 4 vCPUs (AMD EPYC).", "phonopy, phonon density of states from given force constants (5 atoms): 1 s on 4 vCPUs (AMD EPYC).", "Together these used 3.3 vCPU-hours."]}}